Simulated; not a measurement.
{"formula": "MgRh2IrB", "space_group": "P4/mmm", "property": "relaxed structure and formation energy", "method": {"name": "r²SCAN", "program": "dft", "known_error": "On alloys and other crystals with few anions or none in our tests, it missed measured formation enthalpies by 0.05 eV per atom and volumes by 1.5% on average. Its competing phases and elements may have used any of our builds. Put on one zero, their energies agreed within 0.13 meV per atom in nine of ten, but about one magnetic run in fifty ended in another state."}, "notes": ["A learned potential took the relaxation's first steps, and DFT finished it. No distortion of lower symmetry was looked for, except any that an order of spins or orbitals brings, so the crystal may be unstable against one.", "The values with spin–orbit coupling rest on a further run, with no atom moved. All the others leave it out.", "The hull is built from a list of measured and predicted phases of these elements, in the same method. Most of those were relaxed by a learned potential and then loosely by DFT, which in a few left the potential's cell as it was.", "In our tests the cohesive energies of 22 transition metals missed by 0.4 eV per atom on average, and a compound carries its elements' errors in proportion.", "The states at the Fermi level are averaged over about 0.1 eV.", "The formation energy is relative to hcp Mg, fcc Rh, fcc Ir and α-rhombohedral B.", "Our list of phases has no other structure of this formula, so none was compared."], "structure": {"cell": {"a": 4.074, "c": 4.079}, "sites": [["Mg", "1a", 0, 0, 0], ["Rh", "2e", 0, 0.5, 0.5], ["Ir", "1c", 0.5, 0.5, 0], ["B", "1d", 0.5, 0.5, 0.5]], "relaxed_in": "r²SCAN", "before_relaxation": {"source": "a calculated one from the Alexandria database", "space_group": "P4/mmm", "cell": {"a": 4.112, "c": 4.113}, "sites": [["Mg", "1a", 0, 0, 0], ["Rh", "2e", 0, 0.5, 0.5], ["Ir", "1c", 0.5, 0.5, 0], ["B", "1d", 0.5, 0.5, 0.5]]}}, "values": {"formation_energy_eV_per_atom": -0.386, "energy_above_hull_meV_per_atom": 76, "cohesive_energy_eV_per_atom": 5.57, "band_gap_eV": 0.0, "states_at_fermi_level_per_eV_per_atom": 0.49, "unenhanced_sommerfeld_coefficient_mJ_per_K2_per_mol_of_atoms": 1.17, "density_g_per_cm3": 10.62, "volume_Å3_per_atom": 13.54, "magnetic_order": "none", "formation_energy_with_spin_orbit_eV_per_atom": -0.381, "band_gap_with_spin_orbit_eV": 0.0, "states_at_fermi_level_with_spin_orbit_per_eV_per_atom": 0.49, "dimensions_of_bonding": 3, "is_polar": false, "nearest_neighbours_Å": {"Ir–B": 2.04, "Rh–B": 2.04, "Mg–Ir": 2.88}, "neighbours": {"Mg": "4 Ir at 2.88 Å and 8 Rh at 2.88 Å [cuboctahedron]", "Rh": "2 B at 2.04 Å (180° apart), 4 Rh at 2.88 Å, 4 Mg at 2.88 Å and 4 Ir at 2.88 Å", "Ir": "2 B at 2.04 Å (180° apart), 4 Mg at 2.88 Å and 8 Rh at 2.88 Å", "B": "4 Rh at 2.04 Å and 2 Ir at 2.04 Å [BRh₄Ir₂ octahedron]"}, "lowest_mixture_of_other_formulas": [{"formula": "Mg2Rh5B3", "space_group": "P4/mbm", "share_of_atoms": 0.4, "formation_energy_eV_per_atom": -0.557, "structure_is_by_analogy": true}, {"formula": "Mg3Rh5B2", "space_group": "P4/mbm", "share_of_atoms": 0.4, "formation_energy_eV_per_atom": -0.598, "structure_is_from": "the Materials Project"}, {"formula": "Ir", "share_of_atoms": 0.2}], "energy_above_that_mixture_meV_per_atom": 76}, "notes_on_the_results": {"notes": ["No lower state came from starting with parallel or opposed spins."]}, "run_times": {"relaxation_and_ground_state": ["The learned potential PET-MAD, first guess at the structure, which DFT may not use (5 atoms): 15 s on 4 vCPUs (Intel Xeon).", "r²SCAN single point, 11 runs: from 5 s (5 atoms, 432 k-points, light settings) to 24 s (10 atoms, 216 k-points, spin-polarised, light settings) on 4 vCPUs, summing to 2.2 min.", "r²SCAN relaxation (5 atoms, 588 k-points, 4 steps): 14 s on 4 vCPUs (Intel Xeon).", "r²SCAN single point with band energies (5 atoms, 640 k-points, bands at 283 k-points): 11 s on 4 vCPUs (Intel Xeon).", "r²SCAN single point with density of states (5 atoms, 250 k-points, 2,000-point k-mesh for the density of states): 14 s on 4 vCPUs (Intel Xeon).", "r²SCAN+SOC single point with density of states (5 atoms, 250 k-points, 2,000-point k-mesh for the density of states): 11 s on 16 vCPUs (AMD EPYC).", "Together these used 15 vCPU-minutes."]}}